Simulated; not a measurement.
{"formula": "Ta2W2O11", "space_group": "C2", "property": "spontaneous polarisation and its reversal", "method": {"name": "r²SCAN, by the Berry phase along a path from a relaxed non-polar structure, at 0 K", "program": "The DFT code, with our own scripts for that structure, the path, the branch and the barrier", "known_error": "The error of these figures isn't known, since our tests against measurement counted no such run."}, "notes": ["Of four far references that were found, DFT was given only the one that a learned potential, PET-OMat, chose after relaxing each itself. No value here is the potential's.", "References were sought only in the crystal's primitive cell. An antipolar order that needs a larger cell wasn't tried, and could lie far lower, even below the crystal.", "The search can miss a real ferroelectric, as in our tests it did NaNO₂, which reverses by turning its groups.", "The values leave out spin–orbit coupling.", "The remaining notes are on the crystal's structure and ground state.", "The gap in r²SCAN is typically 20 to 30% too narrow, by our tests.", "With spin–orbit coupling a gap in r²SCAN is usually too narrow, so it needn't be nearer the real one than the gap without."], "caution": "Some of these results are doubtful; see the notes after them.", "structure": {"cell": {"a": 12.588, "b": 7.232, "c": 13.861, "beta": 114.86}, "sites": [["Ta", "4c", 0.2332, 0, 0.2717], ["Ta", "4c", 0.2492, 0.3315, 0.9613], ["W", "2a", 0, 0.1079, 0], ["W", "2b", 0, 0.5818, 0.5], ["W", "4c", 0.2296, 0.2729, 0.4878], ["O", "4c", 0.0904, 0.3635, 0.4727], ["O", "4c", 0.095, 0.2693, 0.9717], ["O", "4c", 0.0976, 0.7361, 0.4765], ["O", "4c", 0.0937, 0.9031, 0.98], ["O", "4c", 0.1058, 0.0885, 0.1491], ["O", "4c", 0.1054, 0.5605, 0.646], ["O", "4c", 0.1995, 0.8343, 0.3528], ["O", "4c", 0.2021, 0.2155, 0.3522], ["O", "4c", 0.2136, 0.5807, 0.9925], ["O", "4c", 0.2201, 0.3408, 0.8185], ["O", "4c", 0.222, 0.0346, 0.5246]], "relaxed_in": "r²SCAN", "starting_structure": "a calculated one from the Alexandria database"}, "values": {"spontaneous_polarisation_μC_per_cm2": null, "switching_barrier_upper_bound_meV_per_atom": null, "polar_well_depth_upper_bound_meV_per_atom": null, "ideal_switching_field_upper_bound_MV_per_cm": null}, "ground_state": {"method": "r²SCAN", "program": "dft", "energy_above_hull_meV_per_atom": 111, "magnetic_order": "none"}, "notes_on_the_results": {"notes": ["This run failed a check, so its figures are only in these notes, as calculated, and aren't given as values. The route that was found is so long and so high that it says little of the crystal's own polarisation.", "The polarisation came out as 10.1 μC/cm², along +b. The polarisation is the change from the reference, a non-polar structure halfway to the reversed crystal, on the one branch that the Berry phase follows over 11 points of a path from there to the crystal, which are interpolated and not relaxed. It is the charge that this route carries, and one that moves other atoms, or turns whole molecules, can give another size or the opposite sign.", "Relaxed with its symmetry held, the reference has space group C2/m, and came out 121 meV per atom above the crystal.", "With its own axes and origin, it has a = 12.743 Å, b = 6.877 Å, c = 12.755 Å and beta = 110.47°, with Ta at 4e (0.25, 0.25, 0), Ta at 4i (0.2416, 0, 0.2569), W at 2a (0, 0, 0), W at 2d (0, 0.5, 0.5), W at 4f (0.25, 0.25, 0.5), O at 4i (0.0891, 0, 0.1549), O at 4i (0.2121, 0, 0.5235), O at 4i (0.2509, 0, 0.9194), O at 4i (0.2824, 0, 0.1212), O at 4i (0.4033, 0, 0.3494), O at 8j (0.0954, 0.1966, 0.9766), O at 8j (0.098, 0.3147, 0.4703) and O at 8j (0.2214, 0.2057, 0.3433).", "From the reference to the crystal, the crystal's sites move along the polarisation by Ta1 −0.28, Ta2 +0.31, W1 +0.50, W2 +0.31, W3 −0.11, O1 +0.07, O2 +0.25, O3 +0.09, O4 +0.44, O5 +0.36, O6 +0.16, O7 +0.01, O8 −0.21, O9 +0.30, O10 −1.43 and O11 −0.03 Å, measured from the mean of the O atoms. The largest shift in any direction is 1.66 Å, of O.", "Barrier to reversal: 121 meV per atom, since the reference is the top of the path. Another route could be easier.", "Ideal switching field: 494 MV/cm, from the path's steepest slope of the energy against the polarisation, with the whole crystal turning over at once. That is 4.9 times the path's mean slope, against 1.5 in a simple double well. Much of it may therefore arise because the points between the ends aren't relaxed. Real crystals switch at far lower fields, by moving the walls between domains, if they don't break down first.", "The path has a gap at every point that was calculated, and the reference's is 1.90 eV.", "The search found only far references, which take a large shear, or a shift of over 1.2 Å for some atom or 0.56 Å as a root mean square. A real crystal may well not switch by so long a route.", "The remaining notes are on the crystal's structure and ground state.", "Another structure of this formula, one from OQMD in space group R-3m, lies 77 meV per atom below the crystal."]}, "run_times": {"this_property": ["The learned potential PET-OMat, screening of polarisation-switching paths (30 atoms, 4 paths): 35 s on 4 vCPUs (AMD EPYC).", "r²SCAN relaxation, 2 runs (30 atoms): 11 s (15 k-points, 11 steps) and 11 s (24 k-points, 2 steps) on 16 vCPUs.", "r²SCAN single point (30 atoms, 81 k-points): 10 s on 16 vCPUs (AMD EPYC).", "r²SCAN single point with band energies, 3 runs (30 atoms, 24 k-points): from 9 s (bands at 19 k-points) to 27 s (bands at 15 k-points) on 16 vCPUs (Intel Xeon), summing to 56 s.", "r²SCAN single point with Berry-phase polarisation, 11 runs (30 atoms, 4×4×4 k-mesh): 13 to 50 s each on 16 vCPUs, summing to 4.3 min.", "Together these used 94 vCPU-minutes."]}}